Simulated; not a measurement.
{"material": "amorphous Al₀.₈In₀.₂O₁.₅ on 4H-SiC", "family": "amorphous insulators on GaN and silicon carbide", "design": {"channel": "4H-SiC", "host": "Al", "guest": "In", "share": 0.2, "nitrogen": 0}, "what": "one cell of amorphous Al₀.₈In₀.₂O₁.₅", "formula": "Al40In10O75", "method": "Quenched from the melt with the learned potential PET-MAD, which also gave the vibrations, and relaxed with its cell in r²SCAN (our DFT code). The gap with vibrations is from one snapshot, so its difference from the gap at rest is noisy. A gap is at Γ. It passes over one filled level for every 20 anions, and up to as many empty ones that are spread over fewer than ten atoms. Our DFT code is version 0.2.0, and VASP is version 6.6.1, in our patched build r10. PET-MAD gives forces in two ways, as the gradient of its energy and by a quicker direct prediction, which needn't agree with it. This cell was quenched with the gradient, and the glasses in the method's own check against measurements with the direct forces. The optical permittivity is from r²SCAN in VASP.", "check_against_measurements": {"summary": "Barriers for holes were compared with 18 photoemission values from three groups, mostly of simple oxides on GaN. A change of insulator within one group's values was 0.63 eV off, against 1.03 eV for predicting no change, but among the metal oxides alone it was hardly better than predicting no change. Barriers for electrons failed the same check (1.6 eV off, no better than no change), and oxynitrides, the interface's own dipole and the other properties are unchecked.", "properties": {"barrier for holes": {"bar": "missed, with an error in a change of 0.63 eV, where 0.5 was allowed and predicting no change gives 1.03", "least_change_taken_as_resolved": "0.65 eV"}}, "failed": {"barrier for electrons": "an error in a change of 1.63 eV, against a bar of 0.50 and 1.60 for predicting no change"}}, "known_limit": "Against 12 measured cases on GaN and SiC, ten of this method's conduction edges were within about 0.8 eV, as often high as low. MgO's was about 3 eV too low, and that of an oxide of Al and Ti 1.5 eV too high. So a change in the barrier for electrons between insulators was no better than predicting none.", "caveats": ["By our own rule, a cell is partly crystallised if its cations' strongest Bragg peak is over half a perfect crystal's. Glassy ones have 0.15 to 0.4 of it, and some lie between.", "The hybrid's gaps of these glasses can miss those of real films by about 2 eV either way. Silica's is 9.9 eV against a measured 8.9 (Afanas'ev and Stesmans, 2000), and MgO's barriers on GaN are 2.3 eV for holes and 0.1 for electrons, against a measured 1.2 and 2.8 (Supardan and colleagues, 2019)."], "quench_ps": 14.1, "partly_crystallised": false, "density_g_cm3": 3.891, "optical_permittivity_zz": 3.029, "gap_ev": {"r2scan": 3.188, "hse06": 4.263, "dielectric_dependent_pbe0": 5.798, "dielectric_dependent_pbe0_with_vibrations": 5.602}, "cations": {"Al": {"anions_around": 4.425, "median_bond_angstrom": 1.795}, "In": {"anions_around": 5.6, "median_bond_angstrom": 2.165}}, "largest_force_left_ev_angstrom": 0.062, "structure_from_learned_potential": {"lattice_angstrom": [[11.37, 0.0, 0.0], [0.0, 11.37, 0.0], [0.0, 0.0, 11.37]], "sites_fractional": [["Al", 0.6198, 0.8533, 0.2616], ["O", 0.8944, 0.9964, 0.4788], ["O", 0.7066, 0.4663, 0.3056], ["O", 0.3126, 0.8098, 0.3984], ["Al", 0.1539, 0.7018, 0.9171], ["O", 0.7165, 0.1523, 0.4311], ["O", 0.9241, 0.5515, 0.3975], ["Al", 0.6974, 0.6267, 0.8293], ["O", 0.1399, 0.2098, 0.6436], ["In", 0.4265, 0.2075, 0.6248], ["Al", 0.8681, 0.9986, 0.6365], ["O", 0.7841, 0.5504, 0.1047], ["O", 0.5012, 0.2999, 0.4774], ["Al", 0.1277, 0.0902, 0.2735], ["O", 0.3841, 0.3942, 0.6419], ["Al", 0.1487, 0.2419, 0.4767], ["O", 0.6413, 0.9302, 0.8972], ["O", 0.4827, 0.1358, 0.785], ["O", 0.8099, 0.5598, 0.7455], ["O", 0.8682, 0.8283, 0.6614], ["O", 0.8842, 0.9222, 0.884], ["Al", 0.6849, 0.5961, 0.3876], ["O", 0.0548, 0.9441, 0.2737], ["In", 0.8485, 0.4042, 0.2061], ["O", 0.9636, 0.3845, 0.7658], ["Al", 0.2625, 0.4394, 0.9989], ["O", 0.7059, 0.2616, 0.146], ["O", 0.481, 0.1335, 0.2174], ["Al", 0.3218, 0.4775, 0.7557], ["O", 0.298, 0.1701, 0.4981], ["Al", 0.5447, 0.8854, 0.0095], ["Al", 0.4679, 0.685, 0.6719], ["O", 0.4947, 0.0389, 0.5436], ["Al", 0.132, 0.0549, 0.6584], ["Al", 0.7911, 0.2212, 0.0222], ["O", 0.1188, 0.1907, 0.1546], ["Al", 0.3398, 0.8005, 0.2431], ["Al", 0.4507, 0.4597, 0.5123], ["O", 0.9032, 0.3237, 0.0526], ["O", 0.4435, 0.8353, 0.7032], ["Al", 0.0898, 0.3516, 0.6785], ["Al", 0.969, 0.5541, 0.7731], ["Al", 0.3914, 0.49, 0.2243], ["O", 0.8749, 0.3018, 0.3734], ["O", 0.0247, 0.7053, 0.8261], ["Al", 0.0494, 0.5794, 0.3162], ["O", 0.7085, 0.0045, 0.6322], ["Al", 0.0186, 0.8327, 0.1675], ["O", 0.598, 0.5099, 0.495], ["Al", 0.4255, 0.1366, 0.9329], ["O", 0.3921, 0.6148, 0.7871], ["O", 0.0161, 0.6876, 0.2151], ["O", 0.9839, 0.524, 0.9332], ["O", 0.0002, 0.0199, 0.7324], ["In", 0.5739, 0.3669, 0.8754], ["O", 0.8391, 0.0765, 0.0131], ["Al", 0.1987, 0.9082, 0.0021], ["O", 0.2746, 0.8984, 0.1364], ["Al", 0.9254, 0.4184, 0.468], ["O", 0.4976, 0.7392, 0.0], ["O", 0.9939, 0.6107, 0.6221], ["O", 0.6312, 0.6956, 0.278], ["Al", 0.0221, 0.9265, 0.4307], ["O", 0.3774, 0.419, 0.892], ["Al", 0.888, 0.7128, 0.5545], ["O", 0.2547, 0.5943, 0.9666], ["Al", 0.3202, 0.6395, 0.4115], ["Al", 0.3911, 0.013, 0.1758], ["O", 0.7992, 0.4124, 0.5588], ["O", 0.4592, 0.5324, 0.0886], ["O", 0.3703, 0.4858, 0.3826], ["O", 0.4055, 0.6213, 0.5462], ["O", 0.875, 0.1711, 0.6095], ["O", 0.2467, 0.8269, 0.8776], ["O", 0.1389, 0.3496, 0.9907], ["O", 0.4693, 0.8847, 0.2297], ["O", 0.0396, 0.4469, 0.2291], ["O", 0.442, 0.0035, 0.0183], ["O", 0.487, 0.3589, 0.2383], ["O", 0.3434, 0.649, 0.2503], ["O", 0.0125, 0.2023, 0.8963], ["In", 0.5655, 0.9722, 0.7362], ["Al", 0.9932, 0.3631, 0.9328], ["O", 0.6599, 0.9133, 0.3901], ["In", 0.7979, 0.2983, 0.7131], ["Al", 0.967, 0.0519, 0.8972], ["Al", 0.1388, 0.1818, 0.9946], ["O", 0.598, 0.5484, 0.9186], ["O", 0.6628, 0.8901, 0.1136], ["O", 0.0451, 0.1478, 0.3968], ["In", 0.9131, 0.6559, 0.0454], ["In", 0.6749, 0.3298, 0.4213], ["O", 0.2716, 0.9996, 0.6949], ["O", 0.0979, 0.0212, 0.9849], ["O", 0.1364, 0.9787, 0.5192], ["O", 0.7897, 0.7234, 0.9041], ["O", 0.0608, 0.3703, 0.5255], ["O", 0.7365, 0.2677, 0.8832], ["O", 0.5141, 0.2456, 0.9994], ["O", 0.282, 0.0573, 0.2945], ["O", 0.755, 0.6539, 0.5129], ["Al", 0.7008, 0.5302, 0.6206], ["Al", 0.1474, 0.3411, 0.2033], ["O", 0.1705, 0.4664, 0.7418], ["O", 0.0049, 0.7785, 0.4718], ["In", 0.3208, 0.9766, 0.4815], ["O", 0.6346, 0.3954, 0.7055], ["Al", 0.8805, 0.1566, 0.4484], ["O", 0.281, 0.1617, 0.9507], ["Al", 0.7836, 0.9259, 0.0081], ["Al", 0.1125, 0.6879, 0.5518], ["Al", 0.897, 0.7944, 0.8085], ["Al", 0.6452, 0.0254, 0.4867], ["O", 0.1011, 0.7888, 0.0377], ["O", 0.213, 0.7533, 0.6419], ["O", 0.8814, 0.8368, 0.1009], ["O", 0.2731, 0.4175, 0.1516], ["O", 0.6146, 0.6497, 0.6997], ["Al", 0.4293, 0.6042, 0.9454], ["O", 0.1647, 0.6126, 0.424], ["In", 0.6186, 0.615, 0.108], ["O", 0.2081, 0.2981, 0.3407], ["Al", 0.5538, 0.2528, 0.1485], ["Al", 0.288, 0.8514, 0.7296], ["In", 0.3829, 0.2383, 0.3401]]}, "structure_after_r2scan": {"lattice_angstrom": [[11.453, 0.05, -0.244], [0.05, 11.313, -0.006], [-0.244, -0.006, 11.295]], "sites_fractional": [["Al", 0.6226, 0.8573, 0.2631], ["O", 0.895, 0.9981, 0.4777], ["O", 0.7043, 0.4729, 0.2977], ["O", 0.3137, 0.8086, 0.3991], ["Al", 0.1524, 0.6979, 0.9174], ["O", 0.7125, 0.1548, 0.4285], ["O", 0.9233, 0.544, 0.3853], ["Al", 0.6973, 0.6213, 0.8306], ["O", 0.1412, 0.2083, 0.6451], ["In", 0.4263, 0.2097, 0.6262], ["Al", 0.8693, 0.0008, 0.6365], ["O", 0.7915, 0.5545, 0.1032], ["O", 0.5007, 0.2987, 0.4812], ["Al", 0.128, 0.0924, 0.2749], ["O", 0.3838, 0.3959, 0.6418], ["Al", 0.1469, 0.2432, 0.4763], ["O", 0.6394, 0.9324, 0.8999], ["O", 0.4823, 0.1367, 0.7874], ["O", 0.8084, 0.5567, 0.7464], ["O", 0.8651, 0.8302, 0.6581], ["O", 0.8728, 0.9301, 0.8752], ["Al", 0.6806, 0.5979, 0.3862], ["O", 0.0567, 0.9455, 0.2744], ["In", 0.8536, 0.4107, 0.2096], ["O", 0.9641, 0.3846, 0.7651], ["Al", 0.266, 0.434, 0.9966], ["O", 0.7064, 0.2621, 0.1468], ["O", 0.4766, 0.1373, 0.2172], ["Al", 0.3212, 0.4772, 0.7548], ["O", 0.2959, 0.1713, 0.4997], ["Al", 0.546, 0.8854, 0.01], ["Al", 0.4665, 0.6838, 0.6746], ["O", 0.4952, 0.038, 0.5454], ["Al", 0.1339, 0.0533, 0.662], ["Al", 0.7914, 0.2231, 0.0252], ["O", 0.1194, 0.1883, 0.1517], ["Al", 0.3453, 0.8005, 0.246], ["Al", 0.4516, 0.4588, 0.5143], ["O", 0.9019, 0.3274, 0.0536], ["O", 0.4427, 0.8343, 0.707], ["Al", 0.0882, 0.3489, 0.6811], ["Al", 0.9663, 0.554, 0.7722], ["Al", 0.3967, 0.4899, 0.226], ["O", 0.871, 0.3018, 0.3715], ["O", 0.0194, 0.7072, 0.8266], ["Al", 0.0499, 0.577, 0.3144], ["O", 0.7103, 0.0121, 0.6365], ["Al", 0.0215, 0.8346, 0.1662], ["O", 0.5953, 0.5111, 0.4881], ["Al", 0.4231, 0.1365, 0.933], ["O", 0.3936, 0.6134, 0.7887], ["O", 0.0182, 0.6904, 0.2167], ["O", 0.987, 0.5246, 0.9332], ["O", 0.0041, 0.0176, 0.7328], ["In", 0.5735, 0.3629, 0.8712], ["O", 0.8426, 0.0786, 0.0173], ["Al", 0.198, 0.9041, 0.0022], ["O", 0.2773, 0.8984, 0.137], ["Al", 0.9207, 0.4182, 0.4695], ["O", 0.5005, 0.7387, 0.0011], ["O", 0.9913, 0.6095, 0.6203], ["O", 0.6316, 0.6996, 0.2762], ["Al", 0.0218, 0.9285, 0.4306], ["O", 0.3776, 0.4153, 0.8914], ["Al", 0.8869, 0.7168, 0.5528], ["O", 0.2567, 0.5907, 0.9664], ["Al", 0.3172, 0.6373, 0.4113], ["Al", 0.3907, 0.0137, 0.1759], ["O", 0.7963, 0.4129, 0.5558], ["O", 0.4629, 0.531, 0.0913], ["O", 0.3664, 0.4807, 0.3821], ["O", 0.4047, 0.6186, 0.547], ["O", 0.8767, 0.1726, 0.609], ["O", 0.2454, 0.8218, 0.8802], ["O", 0.1381, 0.3493, 0.9968], ["O", 0.4714, 0.8871, 0.2348], ["O", 0.046, 0.4497, 0.2214], ["O", 0.4418, 0.0027, 0.0189], ["O", 0.4981, 0.359, 0.2476], ["O", 0.3458, 0.6479, 0.2514], ["O", 0.0096, 0.2029, 0.8968], ["In", 0.5664, 0.9734, 0.7338], ["Al", 0.9912, 0.3635, 0.9355], ["O", 0.663, 0.9138, 0.3958], ["In", 0.7963, 0.2982, 0.7111], ["Al", 0.9645, 0.0523, 0.8967], ["Al", 0.1391, 0.1789, 0.9935], ["O", 0.6006, 0.5442, 0.9202], ["O", 0.6653, 0.8956, 0.1172], ["O", 0.0433, 0.1478, 0.3955], ["In", 0.9169, 0.6574, 0.0427], ["In", 0.665, 0.3315, 0.4059], ["O", 0.2727, 0.9986, 0.7045], ["O", 0.0987, 0.0186, 0.9821], ["O", 0.1389, 0.9772, 0.5211], ["O", 0.7887, 0.7244, 0.9008], ["O", 0.0583, 0.3701, 0.5261], ["O", 0.7359, 0.2664, 0.8816], ["O", 0.5138, 0.2459, 0.9992], ["O", 0.2833, 0.0582, 0.2952], ["O", 0.7568, 0.6509, 0.5121], ["Al", 0.7001, 0.5298, 0.6177], ["Al", 0.15, 0.3416, 0.1937], ["O", 0.1711, 0.4638, 0.7431], ["O", 0.0025, 0.7792, 0.4724], ["In", 0.3196, 0.977, 0.4816], ["O", 0.633, 0.3948, 0.7014], ["Al", 0.8773, 0.1578, 0.447], ["O", 0.2802, 0.1644, 0.9523], ["Al", 0.7812, 0.9312, 0.0063], ["Al", 0.1103, 0.6851, 0.5533], ["Al", 0.8908, 0.797, 0.808], ["Al", 0.644, 0.0293, 0.4885], ["O", 0.1031, 0.7856, 0.0385], ["O", 0.2124, 0.7493, 0.6456], ["O", 0.8852, 0.8406, 0.0939], ["O", 0.2826, 0.4093, 0.1511], ["O", 0.6133, 0.647, 0.698], ["Al", 0.43, 0.6041, 0.9483], ["O", 0.1635, 0.6112, 0.4263], ["In", 0.6243, 0.6079, 0.1116], ["O", 0.2033, 0.2962, 0.3384], ["Al", 0.555, 0.2525, 0.1501], ["Al", 0.2886, 0.8488, 0.7342], ["In", 0.3788, 0.2418, 0.3402]]}, "run_times": ["r²SCAN and HSE06 on the channel's crystal in our DFT code (8 atoms): 8 s on 16 vCPUs (Intel Xeon).", "melt and quench of the insulator on the channel with PET-MAD, 10 runs (295 atoms): 730 to 3,241 s each on 16 vCPUs (AMD EPYC, Intel Xeon).", "r²SCAN relaxation of the stack in our DFT code, 10 runs (391 atoms): 128 to 475 s each on 16 vCPUs (AMD EPYC, Intel Xeon).", "melt, quench and vibrations of the glass with PET-MAD, on its energy's gradient, 6 runs (125 atoms): 5,043 to 5,332 s each on 4 vCPUs (AMD EPYC).", "r²SCAN relaxation of the glass in our DFT code, 6 runs (125 atoms): 75 to 488 s each on 16 vCPUs (AMD EPYC, Intel Xeon).", "levels of the glass in our DFT code, once with HSE06 and twice with dielectric-dependent PBE0, 6 runs (125 atoms): 154 to 450 s each on 16 vCPUs (AMD EPYC, Intel Xeon)."]}